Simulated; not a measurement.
{"formula": "Cu3PS4", "space_group": "Pmn2_1", "property": "the band gap in LAK, TASK, mTASK or HLE17, semilocal stand-ins for a hybrid", "method": {"name": "a meta-GGA made for gaps, starting from the crystal as relaxed in r²SCAN", "program": "VASP 6.6.1", "settings": {"functional": "LAK"}, "run_in": "LAK", "in_general": "Each meta-GGA is self-consistent on the ground state's structure and magnetic order, without spin–orbit coupling. Against measured gaps, our mean signed errors for s–p semiconductors and for insulators over 4.5 eV were: TASK +0.1 and −0.5 eV, mTASK +0.4 and +0.5, LAK −0.2 and −2.4, HLE17 −0.3 and −1.7, and r²SCAN −0.6 and −2.5. All were low for oxides with empty d shells, and TASK averaged −0.7 in oxides and fluorides. VASP gives the levels, and our own scripts find the band edges. Any check in GPAW calls Libxc through a wrapper of our own for LAK and HLE17, and makes some of its PAW files afresh."}, "structure": {"cell": {"a": 7.22, "b": 6.291, "c": 6.038}, "sites": [["Cu", "2a", 0, 0.1514, 0], ["Cu", "4b", 0.2471, 0.3248, 0.4924], ["P", "2a", 0, 0.8256, 0.5027], ["S", "2a", 0, 0.1355, 0.6231], ["S", "2a", 0, 0.8213, 0.158], ["S", "4b", 0.2372, 0.668, 0.6183]], "relaxed_in": "r²SCAN", "starting_structure": "a measured one from the Crystallography Open Database"}, "values": {"band_gap_in_LAK_in_eV": 1.57, "excess_of_the_least_direct_gap_over_the_band_gap_in_LAK_in_eV": 0.11}, "notes_on_the_results": {"notes": ["Band gap in LAK, by VASP, on the structure that r²SCAN gave: 1.57 eV, indirect, from Γ to a point near k = (0, 0, 0.4). The least direct gap is 1.68 eV, at Γ. Here k is in the reciprocal axes of the conventional cell.", "Band gap in r²SCAN itself, by our DFT code in the ground state: 1.39 eV, indirect, from the zone-boundary point k = (0, 0.5, 0) to a point near k = (0, 0, 0.4)."]}, "run_times": {"this_calculation": ["VASP, LAK ground state and band-edge search (16 atoms, 36 k-points): 15 min on 16 vCPUs (AMD EPYC)."]}}